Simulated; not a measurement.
{"fragment": "CNH", "formula": "CHN", "face": "CoSi(100)", "about": "Part of a network of reactions for the thermal atomic layer deposition of CoSi on itself. The slab was cut from the crystal at rev-vdW-DF2's lattice (a = 4.419 Å), and is 7.5 Å thick, with its lowest 50% of atoms held and Co and Si outermost. In rev-vdW-DF2 it had the lowest surface energy, by only 1 to 3%, of 29 endings of 6 low-index faces that aren't polar, each in its smallest cell, at chemical potentials midway between those of the film's equilibria with its two neighbouring solids. In rev-vdW-DF2's tests of this slab with Cl, CO and an adatom, a finer k-mesh than the energies' moved an energy of adsorption by up to 0.008 eV (0.5%), a wider cell (where the site was the same) by 0.005 eV (0.3%), and more held layers by 0.01 eV (0.7%), where the percentages are of those energies' mean size. The clean slab has no moment in rev-vdW-DF2, but r²SCAN+rVV10 has a magnetic state that is 20 meV an atom lower, which isn't used.", "method": "Plane-wave PAW DFT. rev-vdW-DF2 made the structures and vibrations, from starts that learned potentials proposed, and r²SCAN+rVV10, optB88-vdW and RPBE are single points on those structures. optB88-vdW is close kin to rev-vdW-DF2, so their agreement shows little, and RPBE has no dispersion, so it binds large fragments too weakly. A star marks what is adsorbed. Each fragment is alone in its cell on a clean face, where a film that grows is crowded and rough. Energies are electronic, with no zero-point energy unless they say so. The slab is Co48Si48, with its lowest 48 atoms held, in a cell of 1.17 nm² by 25 Å, with a dipole correction. Its k-mesh is 2×2 shifted for structures and 3×3 for energies, which are extrapolated from a Gaussian smearing of 0.2 eV. Each energy had a search for lower electronic states. rev-vdW-DF2's also tested for a magnet, and the other methods have spin only where it found one. Free molecules and solids were relaxed in rev-vdW-DF2 too, in cells and meshes of their own, and each method has one cutoff for them and the slab. Atoms count as bonded within 1.22 times the sum of their covalent radii plus 0.1 Å, and hollows of different stacking aren't told apart. Wavenumbers are with the slab held still, so by the reduced mass the stretch of a bond to one of its atoms is too low, by up to about half where that atom is much the lighter.", "search": "The learned potential PET-MAD relaxed 40 starts, which were made by docking it at random sites. It then tried 16 changes to the lowest. Another learned potential relaxed 96 more starts. DFT relaxed 2 of the proposed structures.", "known_errors": ["Against 9 binding energies of H, O and small molecules on Ru, Rh and Ir, derived from measurements, the mean absolute error was 0.33 eV (29% of the mean size) in rev-vdW-DF2, 0.49 (43%) in r²SCAN+rVV10, 0.33 (29%) in optB88-vdW and 0.29 (25%) in RPBE. In rev-vdW-DF2, all of them were too strong. RPBE's error is mostly that of NH₃ and two alkanes, which it binds too weakly or not at all. In rev-vdW-DF2, 7 differences between them of over 0.2 eV (0.61 on average) were 25% off, and 100% had the right sign. So rev-vdW-DF2 missed our pass mark (0.2 eV and 25%, with differences under 50% off and 85% right in sign). Trends between faces are barely tested. No measured case had a halogen, a precursor or a large ligand, or was on Mo or a compound.", "A random 75 early fragments were searched again, about three times as hard and from another seed. In rev-vdW-DF2 that found a state over 0.1 eV lower (3% of a mean formation energy) in 6 of them, by at most 0.8 eV. The larger ones among them had had about 50 to 65 starts on PET-MAD, where later ones have 112."], "formation_energy_eV": {"reaction": "CH4(g) + NH3(g) → CNH* + 3 H2(g)", "rev-vdW-DF2": 1.68, "r²SCAN+rVV10": 1.89, "optB88-vdW": 1.62, "RPBE": 2.12, "range": "0.50 eV, 27% of their mean size (0.27 eV without RPBE)", "signs": "agree"}, "in_rev-vdW-DF2": {"bonded": "C to 1 Co", "bonds_to_the_slab_Å": {"C1–Co(s)": [1.76]}, "own_bonds_Å": {"C1–N2": 1.19, "N2–H3": 1.01}, "bader_charge_e": -0.16, "bader_charges_e": {"C1": 0.72, "N2": -1.36, "H3": 0.48}, "work_function_eV": {"clean": 4.79, "with_it": 4.31}, "d_band_centre_of_the_bonded_atoms_when_clean_eV": -1.05, "largest_move_of_a_slab_atom_Å": 0.15, "wavenumbers_cm-1": "50 59 101 356 408 421 484 1941 3623", "poses_and_their_eV_above_it_on_the_structures_mesh": [["C to 1 Co", 0.0], ["C to 1 Co and 1 Si; N to 1 Co", 0.64]], "structure_Å": "C1 0.00 0.00 1.82; N2 -0.02 0.07 3.02; H3 0.37 0.56 3.81; Co(s) -0.05 -0.16 0.07"}, "run_times": ["a search for a fragment's poses with the learned potential PET-MAD (99 atoms): 465 s on 16 vCPUs (AMD EPYC).", "relaxations with a learned potential, and not DFT (99 atoms): 15 s on one shared H100.", "rev-vdW-DF2 relaxation of a slab, 3 runs (96 to 99 atoms): 26 to 148 s each on 16 vCPUs (AMD EPYC).", "rev-vdW-DF2 single point on a slab, with a search for lower electronic states, 3 runs (96 to 99 atoms): 18 to 736 s each on 16 vCPUs (AMD EPYC).", "r²SCAN+rVV10 single point on a slab, with a search for lower electronic states, 2 runs (96 to 99 atoms): 173 to 222 s each on 16 vCPUs (AMD EPYC).", "optB88-vdW single point on a slab, with a search for lower electronic states, 2 runs (96 to 99 atoms): 42 to 83 s each on 16 vCPUs (AMD EPYC).", "RPBE single point on a slab, with a search for lower electronic states, 2 runs (96 to 99 atoms): 36 to 58 s each on 16 vCPUs (AMD EPYC).", "rev-vdW-DF2 force constants of an adsorbate by finite differences in the DFT code (99 atoms): 366 s on 16 vCPUs (AMD EPYC)."]}